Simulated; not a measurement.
{"material": "amorphous Y₀.₈Si₀.₂O₁.₆ on monolayer WSe₂", "family": "amorphous insulators on monolayer channels", "design": {"channel": "WSe2", "host": "Y", "guest": "Si", "share": 0.2, "nitrogen": 0}, "what": "one periodic stack of amorphous Y₀.₈Si₀.₂O₁.₆ and monolayer WSe₂, with two interfaces", "formula": "W12Y36H8O76Se24Si9", "method": "A stack is periodic, with one perfect trigonal prismatic sheet of 12 formula units between the two faces of a film of the insulator. The film was melted and quenched alone by the learned potential PET-MAD, with every mass set to 25 u, and four hydrogens on each face, which extra anions balance (two H₂O in an oxide). Restraints kept it within 21 Å, the anions apart, and each hydrogen on an anion near its face. That potential, with D3's dispersion, laid the sheet on the film and set the stack's height. Then r²SCAN+rVV10 relaxed its atoms for up to about eight steps at Γ, and r²SCAN at one other k-point lined up the sheet and the film's middle by the potentials at their atoms. The insulator's edges are medians over 6 cells of the glass alone, which PET-MAD quenched and r²SCAN relaxed. They are from PBE0 with 1/ε∞ of exact exchange, in one snapshot of PET-MAD's zero-point and 300 K vibrations. The sheet is cut from the 2H crystal, as r²SCAN+rVV10 relaxes that. Its edges are the free sheet's in HSE06, each moved as spin–orbit coupling moves r²SCAN's. The code is our DFT code, but for the crystal, the spin–orbit shifts and the glass's ε∞, which are VASP's.", "check_against_measurements": {"summary": "This method failed its check, against 20 barriers for holes by photoemission on MoS₂ and WS₂ of one or more layers. A change of insulator was 1.31 eV off (root mean square), where 0.5 was allowed and predicting no change gives 1.28. The values were 1.0 eV off, and the worst, one each of TiO₂ and ZnO, 2.5 eV. Three changes of channel on silica were 0.95 eV off, against 0.57. Six conduction edges by internal photoemission were from 0.4 eV too low to 1.4 eV too high. These figures are from before hydrogen was tethered to the anions in the melt. The channel's gap, which the barrier for electrons subtracts, is unchecked, as are the density, the permittivity and the bonds.", "properties": {}}, "caveats": ["The barriers rest on the dipoles of the film's faces, which the potential and the assumed amount of hydrogen set, and the standard errors leave that out. The potential feels no long-range field, and nothing keeps a film unpolarised. So a stack's barriers are for the film's middle, between faces whose own can differ by 2 eV. An insulator that is grown on a sheet may meet it quite differently, and its screening of the sheet's gap isn't included.", "A stack has a gap if r²SCAN gives it over 0.3 eV at its one k-point. The others are averaged in, and the mean is unsound if they are the majority.", "By our own rule, a cell is partly crystallised if its cations' strongest Bragg peak is over half a perfect crystal's. Glassy ones have 0.15 to 0.4 of it, and some lie between.", "The hybrid's gaps of these glasses can miss those of real films by about 2 eV either way. Silica's is 9.9 eV against a measured 8.9 (Afanas'ev and Stesmans, 2000).", "The quick quench leaves defects in some films, such as molecules of water, or silicon with under four anions."], "this_stack": {"electron_barrier_ev": 2.375, "hole_barrier_ev": 2.134, "r2scan_gap_at_one_k_point_ev": 2.271}, "mean_of_all_stacks": {"electron_barrier_ev": 2.664, "hole_barrier_ev": 1.844, "percent_with_a_gap": 100.0}, "partly_crystallised": false, "strongest_bragg_peak_of_the_cations": 0.207, "closest_pair_across_without_hydrogen": {"atoms": "Se–O", "angstrom": 3.05}, "hydrogens_on_no_anion": 0, "oxygens_with_two_or_more_hydrogens": 0, "silicons_with_under_four_anions": 0, "quench_ps": 15.3, "structure_from_learned_potential": {"lattice_angstrom": [[11.424, 0.0, 0.0], [-5.712, 9.894, 0.0], [0.0, 0.0, 25.845]], "sites_fractional": [["W", 0.1725, 0.6821, 0.051], ["Se", 0.8389, 0.3491, 0.9863], ["Se", 0.8405, 0.3488, 0.1152], ["W", 0.3384, 0.0148, 0.0515], ["Se", 0.0061, 0.682, 0.9867], ["Se", 0.0062, 0.6818, 0.1158], ["W", 0.173, 0.1829, 0.0507], ["Se", 0.84, 0.8479, 0.9873], ["Se", 0.8394, 0.8491, 0.1151], ["W", 0.3396, 0.516, 0.0508], ["Se", 0.0061, 0.1818, 0.9859], ["Se", 0.0069, 0.1837, 0.1142], ["W", 0.5048, 0.8476, 0.0507], ["Se", 0.1736, 0.5165, 0.9861], ["Se", 0.1725, 0.515, 0.115], ["W", 0.5066, 0.3509, 0.0518], ["Se", 0.1728, 0.015, 0.9869], ["Se", 0.1721, 0.0161, 0.1154], ["W", 0.6724, 0.6814, 0.0511], ["Se", 0.3405, 0.3494, 0.9867], ["Se", 0.3384, 0.3494, 0.1155], ["W", 0.8407, 0.016, 0.0506], ["Se", 0.5066, 0.6822, 0.9865], ["Se", 0.5059, 0.6823, 0.1153], ["W", 0.6735, 0.1836, 0.0511], ["Se", 0.339, 0.8493, 0.9866], ["Se", 0.3394, 0.8483, 0.1153], ["W", 0.8395, 0.5157, 0.0512], ["Se", 0.5053, 0.1838, 0.9886], ["Se", 0.5062, 0.1824, 0.1157], ["W", 0.0063, 0.8481, 0.0513], ["Se", 0.6729, 0.5154, 0.9868], ["Se", 0.6736, 0.5163, 0.1161], ["W", 0.0065, 0.3494, 0.0501], ["Se", 0.6729, 0.0158, 0.9868], ["Se", 0.6724, 0.0153, 0.1143], ["O", 0.2208, 0.3274, 0.6095], ["O", 0.4281, 0.3068, 0.5799], ["Y", 0.1937, 0.6686, 0.7026], ["Y", 0.4111, 0.808, 0.3126], ["O", 0.4148, 0.7397, 0.6772], ["O", 0.5167, 0.009, 0.3443], ["O", 0.4157, 0.564, 0.427], ["O", 0.8029, 0.6439, 0.7603], ["Y", 0.8321, 0.8622, 0.3407], ["O", 0.5119, 0.0527, 0.8809], ["O", 0.1458, 0.9277, 0.5384], ["O", 0.047, 0.7431, 0.6733], ["Y", 0.3486, 0.5203, 0.6646], ["O", 0.0746, 0.6799, 0.5413], ["O", 0.756, 0.0983, 0.7647], ["Y", 0.0385, 0.7861, 0.7797], ["Si", 0.419, 0.2562, 0.3357], ["O", 0.3758, 0.3385, 0.6804], ["Y", 0.3856, 0.0024, 0.8084], ["O", 0.7323, 0.6781, 0.392], ["O", 0.3557, 0.3424, 0.803], ["Si", 0.815, 0.3787, 0.4462], ["Y", 0.1717, 0.3416, 0.3286], ["Y", 0.9012, 0.0138, 0.7066], ["O", 0.5885, 0.0073, 0.4489], ["O", 0.3179, 0.9153, 0.6237], ["Y", 0.2359, 0.9733, 0.688], ["Y", 0.481, 0.3132, 0.4607], ["O", 0.5956, 0.7644, 0.32], ["O", 0.307, 0.8759, 0.2524], ["Y", 0.0154, 0.1692, 0.5743], ["O", 0.582, 0.904, 0.5571], ["Y", 0.7178, 0.0878, 0.3742], ["O", 0.7289, 0.8309, 0.7443], ["Y", 0.5326, 0.5712, 0.3558], ["O", 0.1511, 0.8181, 0.4481], ["O", 0.5876, 0.103, 0.6991], ["Si", 0.9395, 0.0925, 0.2654], ["Si", 0.3165, 0.2652, 0.626], ["O", 0.7404, 0.6757, 0.667], ["Y", 0.1542, 0.0677, 0.4332], ["O", 0.341, 0.1259, 0.7488], ["O", 0.011, 0.0028, 0.2786], ["O", 0.8014, 0.9679, 0.4092], ["O", 0.8531, 0.2995, 0.4015], ["Y", 0.5077, 0.7945, 0.4794], ["O", 0.5841, 0.1745, 0.5707], ["O", 0.2488, 0.846, 0.7506], ["Si", 0.6928, 0.1922, 0.7455], ["O", 0.5406, 0.572, 0.7412], ["O", 0.0911, 0.2048, 0.3915], ["O", 0.3576, 0.0959, 0.4694], ["O", 0.2325, 0.5056, 0.7385], ["O", 0.1153, 0.3655, 0.529], ["O", 0.0185, 0.5717, 0.7562], ["Y", 0.7037, 0.8246, 0.597], ["O", 0.2254, 0.8143, 0.3472], ["Si", 0.1737, 0.8161, 0.5095], ["O", 0.5061, 0.8997, 0.8002], ["Y", 0.0107, 0.3662, 0.7772], ["Y", 0.8566, 0.5387, 0.6969], ["Y", 0.7154, 0.2489, 0.6362], ["Y", 0.0418, 0.3081, 0.4521], ["O", 0.3185, 0.5745, 0.3366], ["O", 0.3523, 0.6409, 0.5248], ["O", 0.9376, 0.9653, 0.6134], ["Y", 0.0241, 0.7025, 0.3829], ["O", 0.7249, 0.9637, 0.6583], ["Y", 0.6978, 0.1319, 0.517], ["O", 0.0436, 0.2527, 0.2653], ["O", 0.1487, 0.502, 0.4114], ["Si", 0.3062, 0.5976, 0.3994], ["O", 0.6057, 0.2238, 0.7866], ["O", 0.1758, 0.4647, 0.8422], ["O", 0.3361, 0.871, 0.516], ["Y", 0.6378, 0.5012, 0.6002], ["Y", 0.7682, 0.6581, 0.4762], ["O", 0.8781, 0.2367, 0.5933], ["Y", 0.3665, 0.528, 0.7992], ["O", 0.848, 0.4745, 0.6136], ["O", 0.862, 0.0325, 0.2098], ["Si", 0.8403, 0.9519, 0.4679], ["O", 0.0527, 0.9561, 0.7338], ["Y", 0.175, 0.1338, 0.7902], ["O", 0.3037, 0.1108, 0.3613], ["O", 0.6392, 0.387, 0.6765], ["O", 0.7114, 0.8217, 0.4949], ["Y", 0.3714, 0.772, 0.5908], ["O", 0.7926, 0.9451, 0.8718], ["O", 0.3604, 0.3484, 0.3115], ["Y", 0.3631, 0.0692, 0.5612], ["Y", 0.5043, 0.336, 0.7449], ["O", 0.5055, 0.5964, 0.6031], ["O", 0.8921, 0.3601, 0.4963], ["Si", 0.7019, 0.6824, 0.7283], ["O", 0.233, 0.1036, 0.6251], ["O", 0.8707, 0.2691, 0.8462], ["O", 0.5227, 0.3608, 0.3788], ["O", 0.7982, 0.6914, 0.5628], ["O", 0.0403, 0.1965, 0.7525], ["O", 0.8253, 0.3239, 0.7197], ["O", 0.3767, 0.76, 0.4073], ["O", 0.0366, 0.898, 0.3718], ["O", 0.4894, 0.2115, 0.2906], ["O", 0.8231, 0.0516, 0.3098], ["O", 0.577, 0.4985, 0.5063], ["O", 0.8862, 0.0955, 0.4987], ["Y", 0.5753, 0.9012, 0.7201], ["O", 0.1707, 0.9563, 0.83], ["Y", 0.3775, 0.9588, 0.4146], ["O", 0.2671, 0.2761, 0.4757], ["Y", 0.9923, 0.8013, 0.5981], ["O", 0.8631, 0.5369, 0.4361], ["Y", 0.1632, 0.9384, 0.3007], ["Y", 0.3432, 0.4514, 0.5309], ["O", 0.9531, 0.7233, 0.3004], ["O", 0.1892, 0.5678, 0.6269], ["O", 0.957, 0.9143, 0.4709], ["O", 0.6585, 0.2834, 0.4623], ["Y", 0.691, 0.0434, 0.8473], ["Y", 0.0171, 0.4719, 0.569], ["H", 0.5057, 0.1395, 0.3029], ["H", 0.3305, 0.8956, 0.2163], ["H", 0.7894, 0.0489, 0.2016], ["H", 0.9244, 0.662, 0.2716], ["H", 0.1516, 0.4461, 0.8781], ["H", 0.5149, 0.114, 0.9072], ["H", 0.8807, 0.3247, 0.8757], ["H", 0.8172, 0.9007, 0.8966]]}, "structure_after_r2scan": {"lattice_angstrom": [[11.424, 0.0, 0.0], [-5.712, 9.894, 0.0], [0.0, 0.0, 25.845]], "sites_fractional": [["W", 0.2082, 0.7285, 0.0466], ["Se", 0.8761, 0.3964, 0.9813], ["Se", 0.8756, 0.3954, 0.1106], ["W", 0.3753, 0.0622, 0.0461], ["Se", 0.0425, 0.7292, 0.9816], ["Se", 0.0416, 0.7288, 0.1111], ["W", 0.209, 0.2294, 0.046], ["Se", 0.8775, 0.8958, 0.9812], ["Se", 0.8759, 0.8962, 0.1107], ["W", 0.3757, 0.5627, 0.0462], ["Se", 0.043, 0.2292, 0.9809], ["Se", 0.042, 0.2284, 0.1106], ["W", 0.541, 0.8948, 0.0454], ["Se", 0.2091, 0.5628, 0.9816], ["Se", 0.2085, 0.5614, 0.111], ["W", 0.5422, 0.3971, 0.0464], ["Se", 0.209, 0.0623, 0.9814], ["Se", 0.209, 0.0628, 0.1109], ["W", 0.7098, 0.7302, 0.0457], ["Se", 0.3756, 0.3964, 0.9814], ["Se", 0.3751, 0.3959, 0.1109], ["W", 0.8766, 0.0621, 0.0456], ["Se", 0.542, 0.7285, 0.981], ["Se", 0.5429, 0.7299, 0.1105], ["W", 0.7089, 0.2299, 0.0458], ["Se", 0.373, 0.8941, 0.9816], ["Se", 0.3758, 0.8957, 0.1107], ["W", 0.8756, 0.5626, 0.0461], ["Se", 0.5416, 0.2308, 0.9823], ["Se", 0.5424, 0.2296, 0.1107], ["W", 0.0424, 0.8957, 0.0463], ["Se", 0.7092, 0.563, 0.9814], ["Se", 0.7094, 0.5637, 0.1107], ["W", 0.0424, 0.3951, 0.046], ["Se", 0.7091, 0.0627, 0.9813], ["Se", 0.7085, 0.0622, 0.1093], ["O", 0.209, 0.312, 0.6127], ["O", 0.416, 0.292, 0.583], ["Y", 0.1832, 0.6519, 0.7048], ["Y", 0.3931, 0.7985, 0.3138], ["O", 0.4041, 0.7247, 0.6788], ["O", 0.5026, 0.997, 0.3464], ["O", 0.4298, 0.5683, 0.4258], ["O", 0.7916, 0.6271, 0.763], ["Y", 0.8309, 0.8654, 0.34], ["O", 0.5066, 0.0537, 0.8822], ["O", 0.1337, 0.9136, 0.5401], ["O", 0.0356, 0.7268, 0.6762], ["Y", 0.3389, 0.5057, 0.6671], ["O", 0.0627, 0.665, 0.5427], ["O", 0.743, 0.0818, 0.7676], ["Y", 0.0279, 0.7679, 0.781], ["Si", 0.411, 0.2468, 0.3379], ["O", 0.3631, 0.322, 0.6837], ["Y", 0.3723, 0.9879, 0.8102], ["O", 0.7437, 0.6729, 0.3904], ["O", 0.3439, 0.3236, 0.8049], ["Si", 0.8075, 0.3663, 0.4479], ["Y", 0.1644, 0.335, 0.3352], ["Y", 0.8914, 0.9929, 0.706], ["O", 0.5756, 0.9929, 0.4507], ["O", 0.303, 0.8975, 0.6245], ["Y", 0.2252, 0.9563, 0.6897], ["Y", 0.4721, 0.3002, 0.4587], ["O", 0.5987, 0.7633, 0.3225], ["O", 0.2998, 0.8747, 0.2534], ["Y", 0.0023, 0.1534, 0.5775], ["O", 0.5693, 0.8873, 0.5586], ["Y", 0.7053, 0.0754, 0.3755], ["O", 0.7202, 0.8161, 0.7478], ["Y", 0.5402, 0.5699, 0.3541], ["O", 0.1366, 0.8075, 0.4491], ["O", 0.5749, 0.0856, 0.7016], ["Si", 0.9382, 0.1007, 0.2668], ["Si", 0.304, 0.2492, 0.6291], ["O", 0.7288, 0.6597, 0.6699], ["Y", 0.1436, 0.0548, 0.4366], ["O", 0.3311, 0.1095, 0.7504], ["O", 0.0109, 0.0112, 0.2785], ["O", 0.7893, 0.9566, 0.4109], ["O", 0.8466, 0.2857, 0.404], ["Y", 0.4948, 0.7799, 0.4808], ["O", 0.5731, 0.1589, 0.5728], ["O", 0.238, 0.8298, 0.7526], ["Si", 0.6809, 0.1759, 0.7477], ["O", 0.5294, 0.557, 0.7443], ["O", 0.0755, 0.1837, 0.3945], ["O", 0.3503, 0.0853, 0.4738], ["O", 0.2227, 0.4902, 0.7411], ["O", 0.1031, 0.346, 0.5323], ["O", 0.0075, 0.554, 0.7581], ["Y", 0.6899, 0.8064, 0.5982], ["O", 0.2107, 0.8065, 0.3481], ["Si", 0.1603, 0.8017, 0.5104], ["O", 0.493, 0.8863, 0.8029], ["Y", 0.9985, 0.3464, 0.7778], ["Y", 0.8454, 0.5225, 0.699], ["Y", 0.7032, 0.2323, 0.6383], ["Y", 0.0303, 0.2891, 0.4547], ["O", 0.3219, 0.5713, 0.3359], ["O", 0.3406, 0.623, 0.526], ["O", 0.9257, 0.9477, 0.6162], ["Y", 0.0022, 0.7022, 0.3829], ["O", 0.7109, 0.9438, 0.6604], ["Y", 0.6865, 0.118, 0.5183], ["O", 0.039, 0.261, 0.2704], ["O", 0.1571, 0.4708, 0.4102], ["Si", 0.3098, 0.5871, 0.399], ["O", 0.596, 0.2113, 0.7885], ["O", 0.1592, 0.4343, 0.8434], ["O", 0.3225, 0.854, 0.5165], ["Y", 0.6269, 0.4839, 0.6016], ["Y", 0.7573, 0.6429, 0.4776], ["O", 0.8659, 0.2215, 0.5957], ["Y", 0.3539, 0.5084, 0.8026], ["O", 0.8377, 0.4593, 0.6158], ["O", 0.865, 0.0543, 0.2094], ["Si", 0.8274, 0.9352, 0.469], ["O", 0.0426, 0.9385, 0.7355], ["Y", 0.1639, 0.1176, 0.7907], ["O", 0.3019, 0.1076, 0.3687], ["O", 0.6274, 0.3702, 0.678], ["O", 0.6976, 0.804, 0.4954], ["Y", 0.3581, 0.7558, 0.592], ["O", 0.7352, 0.8948, 0.8813], ["O", 0.3516, 0.3395, 0.316], ["Y", 0.3523, 0.0563, 0.5626], ["Y", 0.4943, 0.3208, 0.7468], ["O", 0.4958, 0.5804, 0.6051], ["O", 0.8833, 0.3474, 0.4986], ["Si", 0.6908, 0.6665, 0.7312], ["O", 0.2207, 0.0875, 0.6277], ["O", 0.8619, 0.2477, 0.8483], ["O", 0.5288, 0.3527, 0.3766], ["O", 0.7867, 0.6761, 0.5645], ["O", 0.0274, 0.1769, 0.7522], ["O", 0.8136, 0.3067, 0.7216], ["O", 0.3588, 0.7447, 0.4093], ["O", 0.0334, 0.9019, 0.3719], ["O", 0.4545, 0.1842, 0.2889], ["O", 0.8172, 0.0512, 0.3102], ["O", 0.5672, 0.4798, 0.5076], ["O", 0.8741, 0.077, 0.5018], ["Y", 0.5648, 0.8843, 0.7227], ["O", 0.1581, 0.9408, 0.8315], ["Y", 0.365, 0.9459, 0.4178], ["O", 0.2603, 0.2675, 0.476], ["Y", 0.9815, 0.7847, 0.5998], ["O", 0.8558, 0.5244, 0.4374], ["Y", 0.1622, 0.9419, 0.302], ["Y", 0.3322, 0.4337, 0.534], ["O", 0.95, 0.734, 0.2985], ["O", 0.1793, 0.5526, 0.6288], ["O", 0.9429, 0.8954, 0.4715], ["O", 0.6501, 0.2702, 0.4632], ["Y", 0.6746, 0.0254, 0.8492], ["Y", 0.0067, 0.4565, 0.571], ["H", 0.4794, 0.1181, 0.3011], ["H", 0.3343, 0.9082, 0.2193], ["H", 0.7888, 0.0675, 0.2057], ["H", 0.9243, 0.6745, 0.2692], ["H", 0.1298, 0.4005, 0.8778], ["H", 0.5305, 0.1408, 0.8965], ["H", 0.8796, 0.3034, 0.8785], ["H", 0.7697, 0.8376, 0.8705]]}, "definitions": "The barrier for holes is the channel's valence edge less the insulator's, and that for electrons is the insulator's conduction edge less the channel's. By our own rule, the glass's valence edge passes over one filled level for every 20 anions, which in oxides usually puts it 0.2 to 0.7 eV under the highest, and with nitrogen can put it further. Its conduction edge passes over up to as many empty levels that are spread over fewer than ten atoms.", "run_times": ["r²SCAN and HSE06 on the channel in our DFT code, 2 runs (3 to 12 atoms): 24 to 45 s each on 16 vCPUs (AMD EPYC, Intel Xeon).", "melt, quench and vibrations of the glass with PET-MAD, 6 runs (104 atoms): 2,905 to 3,006 s each on 4 vCPUs (AMD EPYC).", "r²SCAN relaxation of the glass in our DFT code, 6 runs (104 atoms): 149 to 583 s each on 16 vCPUs (AMD EPYC, Intel Xeon).", "levels of the glass in our DFT code, once with HSE06 and twice with dielectric-dependent PBE0, 6 runs (104 atoms): 224 to 432 s each on 16 vCPUs (AMD EPYC, Intel Xeon).", "melt and quench of the film with PET-MAD, 16 runs (129 atoms): 1,687 to 2,812 s each on 4 vCPUs (AMD EPYC).", "relaxation of the sheet on the film with PET-MAD and D3, 16 runs (165 atoms): 199 to 352 s each on 4 vCPUs (Intel Xeon).", "r²SCAN+rVV10 relaxation of the stack in our DFT code, 16 runs (165 atoms): 76 to 188 s each on 16 vCPUs (AMD EPYC)."]}